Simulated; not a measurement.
{"molecule": "WPhF5", "what": "The cross section and rate for the ionisation of pentafluoro(phenyl)tungsten by electrons, with its polarisability, in the gas", "formula": "C6H5F5W", "ligands": {"Ph": "phenyl"}, "about": "Each species is calculated as one molecule in vacuum, in its lowest form found. Molecules are chosen to fill series, and some have never been made.", "series": ["The ions of WF5X, in the gas"], "method": {"structure": "The lowest form found of the neutral, a singlet, from starts that the learned potential OrbMol-v2 proposed. It was relaxed in ωB97X-D3(BJ), in PySCF.", "cross_section": "The binary-encounter-Bethe (BEB) model of Kim and Rudd (Phys. Rev. A 50, 3954), a formula with no fitted constant, on the binding and kinetic energies of Hartree–Fock orbitals from PySCF 2.15.1. Those are in def2-TZVP. The level with the largest share (100%) of the orbital that ωB97X-D3(BJ)'s ion lacks is moved to ωB97M-V's vertical ionisation energy, as is any that lies above that, and the others keep Hartree–Fock's energies, which are often too deep. The rates depend strongly on those levels, so they're rougher than the peak. It's the total over all the ions that a collision gives, but leaves out excitation followed by autoionisation. Orbitals of like energies are listed together. Atoms beyond Ne have that basis uncontracted, and SBKJC core potentials, after Huo and Kim (Chem. Phys. Lett. 319, 576). Ionisation from those cores is left out.", "on_G₀W₀'s_levels": "The same sum, on ωB97X-D3(BJ)'s orbitals in that basis, with their binding energies from PySCF's G₀W₀ (density-fitted, by analytic continuation), and with no level moved. Each estimates a band of the photoelectron spectrum, without spin–orbit coupling, though beyond about 20 eV a real band often breaks up into satellites. Levels that DFT puts deeper than 40 eV only keep DFT's energies, and are marked so. A level's make-up is Löwdin's, in the free atoms' orbitals.", "dipole_and_polarisability": "ωB97M-V without its VV10 term, in PySCF, with all electrons in x2c-TZVPPall and diffuse functions. The polarisability is the electronic part alone, from the dipole in small static fields."}, "checks_against_measurements": ["On 1 measured peak cross section of a transition metal's compound, BEB on Hartree–Fock's levels is off by 0.30 Å² (2.0%), but that is too few to judge. BEB on G₀W₀'s levels is off by 9.7%.", "The rates, and the cross sections away from the peak, aren't checked.", "On 23 measured first photoelectron bands of transition metals' compounds (mostly closed shells), G₀W₀ is off by a mean of 0.25 eV (2.6%) and at most 0.7 eV, which passes the limit of 5% that was set beforehand. Their deeper levels aren't checked.", "On 16 measured polarisabilities (of hydrides, halides, three metallocenes and OsO4), ωB97M-V is off by a mean of 0.31 Å³ (3.6%), which passes the limit of 6% that was set beforehand, as do its trends. It had no case like this one, so this counts as unchecked."], "vertical_ionisation_energy_eV": {"ωB97M-V": 9.7, "PBE0-D3(BJ)": 9.69, "r²SCAN-D4": 9.63, "B2GP-PLYP-D3(BJ)": 9.8}, "Hartree–Fock_orbitals_[binding_eV,kinetic_eV,electrons]": [[9.9, 28.2, 2, "moved to the ionisation energy"], [10.1, 30.9, 2], [12.9, 47.8, 2], [14.2, 37.6, 2], [14.5, 25.7, 2], [15.7, 42.4, 2], [16.6, 37.0, 2], [17.3, 71.7, 2], [17.5, 87.7, 4], [17.7, 44.0, 2], [17.8, 53.1, 2], [18.3, 85.6, 6], [18.7, 76.3, 4], [18.9, 81.7, 2], [19.5, 65.1, 2], [20.1, 71.5, 4], [20.2, 43.9, 2], [20.9, 69.2, 2], [21.3, 77.2, 2], [21.8, 77.6, 2], [23.2, 39.9, 4], [28.4, 42.5, 4], [32.1, 39.3, 2], [42.9, 107.9, 6], [44.1, 103.5, 4], [60.7, 50.8, 6], [101.3, 37.2, 2], [306.6, 435.9, 12], [716.3, 1013.4, 10]], "BEB_cross_section_Å²": {"10 eV": 0.0441, "12 eV": 0.612, "15 eV": 1.61, "20 eV": 4.11, "30 eV": 9.98, "50 eV": 16.0, "70 eV": 18.2, "100 eV": 18.8, "200 eV": 16.3, "500 eV": 10.3, "1000 eV": 6.47}, "its_peak": {"eV": 96, "Å²": 18.8}, "BEB_rate_coefficient_for_Maxwellian_electrons_m³_per_s": {"kT = 2 eV": {"value": 3e-16, "with_the_methods'_highest_and_lowest_ionisation_energies": [2.9e-16, 3e-16]}, "kT = 3 eV": {"value": 2.4e-15, "with_the_methods'_highest_and_lowest_ionisation_energies": [2.4e-15, 2.4e-15]}, "kT = 5 eV": {"value": 1.7e-14, "with_the_methods'_highest_and_lowest_ionisation_energies": [1.6e-14, 1.7e-14]}, "kT = 10 eV": {"value": 1e-13, "with_the_methods'_highest_and_lowest_ionisation_energies": [9.9e-14, 1e-13]}}, "on_G₀W₀'s_levels": {"G₀W₀_levels_[binding_eV,kinetic_eV,electrons,make-up]": [[9.8, 30.4, 2, "98% C 2p"], [9.8, 34.3, 2, "90% C 2p"], [11.3, 50.6, 2, "60% C 2p"], [12.8, 38.5, 2, "69% C 2p, 29% H 1s"], [13.2, 35.3, 2, "80% C 2p"], [13.8, 44.8, 2, "64% C 2p"], [14.6, 84.3, 4, "88% F 2p"], [14.7, 93.3, 2, "100% F 2p"], [15.1, 44.7, 2, "57% C 2p, 21% F 2p"], [15.5, 85.8, 6, "94% F 2p"], [15.6, 57.8, 2, "51% C 2p, 39% F 2p"], [15.8, 63.2, 4, "55% F 2p, 24% C 2p"], [16.0, 73.1, 4, "74% F 2p"], [16.8, 67.6, 2, "64% F 2p"], [17.2, 67.7, 4, "70% F 2p, 22% W 5d"], [17.9, 55.2, 4, "50% F 2p, 22% C 2p"], [18.1, 66.2, 2, "59% F 2p"], [18.6, 78.6, 2, "74% F 2p"], [20.1, 40.3, 4, "51% C 2p, 30% C 2s"], [24.0, 43.4, 4, "60% C 2s, 28% C 2p"], [26.9, 39.8, 2, "72% C 2s"], [36.3, 109.5, 6, "94% F 2s"], [37.3, 104.3, 4, "84% F 2s"], [54.2, 50.4, 6, "96% W 5p", "DFT's"], [90.0, 37.5, 2, "97% W 5s", "DFT's"], [280.4, 435.4, 12, "99% C 1s", "DFT's"], [674.6, 1012.9, 10, "100% F 1s", "DFT's"]], "BEB_cross_section_Å²": {"10 eV": 0.0458, "12 eV": 0.658, "15 eV": 2.01, "20 eV": 6.07, "30 eV": 13.3, "50 eV": 20.1, "70 eV": 22.3, "100 eV": 22.8, "200 eV": 19.4, "500 eV": 12.2, "1000 eV": 7.57}, "its_peak": {"eV": 91, "Å²": 22.8}, "BEB_rate_coefficient_for_Maxwellian_electrons_m³_per_s": {"kT = 2 eV": 3.7e-16, "kT = 3 eV": 3.2e-15, "kT = 5 eV": 2.3e-14, "kT = 10 eV": 1.3e-13}, "agreement": "Its first level, at 9.81 eV, is 1% above ωB97M-V's vertical ionisation energy without its spin–orbit shift. Its peak is 21% above that on Hartree–Fock's levels, and its rate at kT = 3 eV is 31% above theirs."}, "in_ωB97M-V": {"dipole_moment_D": 3.5, "mean_polarisability_Å³": 18.0}, "atoms_in_ωB97X-D3(BJ)_Å": "W 0.000 0.000 0.000; C 2.482 -1.641 -0.590; C 3.229 -2.782 -0.875; C 2.587 -3.949 -1.297; C 1.198 -3.973 -1.440; C 0.448 -2.832 -1.159; C 1.079 -1.657 -0.715; H 2.998 -0.731 -0.270; H 4.317 -2.760 -0.772; H 3.174 -4.843 -1.525; H 0.696 -4.884 -1.780; H -0.637 -2.854 -1.285; F 1.173 0.360 1.374; F -1.045 1.553 -0.051; F -0.941 -0.898 1.301; F -1.261 -0.610 -1.211; F 1.146 0.982 -1.069", "run_times": ["ωB97X-D3(BJ) relaxations of a neutral species, with its vibrations, and its single points in four functionals and with spin–orbit coupling, and its ions at that structure, its Hartree–Fock orbitals and its dipole in small fields, in PySCF (17 atoms): 1,704 s on 16 vCPUs (AMD EPYC).", "ωB97X-D3(BJ) single points of a neutral and its cation, with the neutral's Hartree–Fock orbitals and G0W0 levels, in PySCF (17 atoms): 330 s on 16 vCPUs (AMD EPYC)."]}